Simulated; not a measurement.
{"formula": "PbGa2UI8", "space_group": "P2/m", "property": "orbital make-up of the electronic states", "method": {"name": "r²SCAN+U (U = 1 eV on uranium), with Löwdin's projections of the states", "program": "dft", "known_error": "We haven't tested it with a U on an f shell, and without a U another choice of orbitals often changes a share by 10 to 60% of itself, and typically moves a centre by 0.1 eV, or by 0.3 for an early metal's d and 0.7 for a metal's p."}, "notes": ["The DFT code projects the states on free atoms' orbitals, made orthogonal by Löwdin's method, and our own script averages over energy, so counts and shares are approximate.", "A shell's centre is the mean energy of the middle 80% of its filled states, over all its element's atoms, and its marks are the means around their 10% and 90% points. Its count includes its share of the bonds, so a formally empty shell has one too.", "Energies are from the valence-band top, and states are counted down to −12 eV, or −17 for Pb 6s, Pb 6p, Ga 4s, Ga 4p, U 6d and I 5p. A shell may have gaps between its marks, so its centre is a mean and needn't be a level. Weight in a distant band can pull a mark far out, and the centre too.", "The U lowers the filled states of the shell that it acts on and raises the empty ones, so these figures depend on its size.", "In reality the 5f states of U are much changed by spin–orbit coupling and by correlation, which are left out, so their figures are only a rough guide.", "The shares of the highest filled and the lowest empty state are means over any states that are degenerate with them. Those within 0.3 eV can differ, since a flatter band nearby can outweigh that state.", "The rest of the states lies in shells that aren't named, such as most elements' outer s, or in no orbital, as between the atoms. Most metals' empty p shells aren't projected on, so their neighbours' counts and shares take in part of that weight.", "The d shell of U is wide enough to take in part of the neighbours' states, so its weight in the filled states can be too high.", "These states are calculated without spin–orbit coupling, which would split I 5p and Pb 6p.", "The remaining notes are on the crystal's structure and ground state.", "The ground state's moments on uranium are the spins alone, without the orbital moments that spin–orbit coupling brings. The real moments on uranium, and their order, may be quite different, or they may vanish.", "In our tests on UO₂, CeO₂ and CeF₃, the gap in r²SCAN+U was about 1 to 3 eV too narrow (against the measured gaps in Chen and Kaltsoyannis, J. Phys. Chem. C 126, 11426, 2022; Lukens et al., Chemical Science, 2023; and Itoh et al., Journal of Luminescence, 2009).", "r²SCAN+U can choose the wrong magnetic order, or give one to a crystal that really has none."], "caution": "The crystal's structure or ground state is in some doubt; see the notes after the results.", "values": {"filled_shells": {"Pb 6s": {"electrons_per_atom": 2.0, "centre_eV": -7.57, "lower_mark_eV": -9.0, "upper_mark_eV": -2.6}, "Pb 6p": {"electrons_per_atom": 1.6, "centre_eV": null, "lower_mark_eV": null, "upper_mark_eV": -1.7}, "Ga 4s": {"electrons_per_atom": 1.9, "centre_eV": -3.5, "lower_mark_eV": -5.0, "upper_mark_eV": -0.2}, "Ga 4p": {"electrons_per_atom": 1.1, "centre_eV": null, "lower_mark_eV": null, "upper_mark_eV": -1.2}, "U 6d": {"electrons_per_atom": 2.3, "centre_eV": null, "lower_mark_eV": null, "upper_mark_eV": -1.6}, "U 5f": {"electrons_per_atom": 2.9, "centre_eV": -1.33, "lower_mark_eV": -2.2, "upper_mark_eV": -0.8}, "I 5p": {"electrons_per_atom": 5.2, "centre_eV": -2.0, "lower_mark_eV": -3.4, "upper_mark_eV": -0.9}}, "shares_within_0.3_eV_of_the_valence_band_top_percent": {"I 5p": 61, "Ga 4s": 28, "U 5f": 4, "Ga 4p": 3, "U 6d": 1, "Pb 6p": 1, "Pb 6s": 1, "the rest": 2}, "shares_within_0.3_eV_of_the_conduction_band_bottom_percent": {"U 5f": 78, "I 5p": 18, "Ga 4s": 1, "Ga 4p": 1, "the rest": 1}, "shares_of_the_highest_filled_state_percent": {"I 5p": 60, "Ga 4s": 28, "U 5f": 9, "Ga 4p": 2, "the rest": 2}, "shares_of_the_lowest_empty_state_percent": {"U 5f": 77, "I 5p": 20, "Ga 4p": 1, "the rest": 2}}, "structure": {"cell": {"a": 7.315, "b": 9.292, "c": 7.812, "beta": 91.46}, "sites": [["Pb", "1a", 0, 0, 0], ["Ga", "2l", 0.5, 0.2349, 0.5], ["U", "1b", 0, 0.5, 0], ["I", "2m", 0.2591, 0, 0.3409], ["I", "2n", 0.23, 0.5, 0.3181], ["I", "4o", 0.241, 0.2626, 0.8495]], "relaxed_in": "r²SCAN+U (U = 1 eV on uranium)", "starting_structure": "a calculated one from the Alexandria database"}, "ground_state": {"method": "r²SCAN+U", "program": "dft", "energy_above_hull_meV_per_atom": 120, "magnetic_order": "antiferromagnetic", "kind_of_order_is_decided_in_this_method": false}, "notes_on_the_results": {"notes": ["Part of Pb 6p lies far down, among the s bands, which pull its lower mark down to −11.2 eV, and can pull its centre too, which comes out at −3.62 eV, so neither is given as a value.", "Part of Ga 4p lies far down, among the s bands, which pull its lower mark down to −12.1 eV, and can pull its centre too, which comes out at −3.73 eV, so neither is given as a value.", "Part of U 6d lies far down, among the s bands, which pull its lower mark down to −12.3 eV, and can pull its centre too, which comes out at −3.69 eV, so neither is given as a value.", "The remaining notes are on the crystal's structure and ground state.", "The magnetic order is undecided, since the lowest states are too close to rank with confidence. The spins lie 7.3 Å or more apart and hardly couple, so they would be paramagnetic at all but the lowest temperatures.", "The gap depends on the order: in r²SCAN+U and on the same k-points, another state, with a net moment of 2.0 μB per formula unit, has a gap that is 0.06 eV narrower.", "An order of the f orbitals shifts atoms by up to 0.02 Å, which is averaged out in the structure that is given.", "The electrons with a U may settle in several states, and this is the lowest that a search found in this cell.", "The ground state's band edges weren't searched for again with spin–orbit coupling, so its gap with that may be too wide."]}, "run_times": {"this_property": ["r²SCAN+U single point with density of states (24 atoms, 48 k-points, 6×6×6 k-mesh for the density of states, spin-polarised): 7.6 min on 16 vCPUs (Intel Xeon)."]}}